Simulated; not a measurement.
{"step": "SiH4* + F* → SiH3* + HF*", "face": "W(110)", "about": "Part of a network of reactions for the thermal atomic layer deposition of W on itself. The slab was cut from the crystal at rev-vdW-DF2's lattice (a = 3.172 Å), and is 6.7 Å thick, with its lowest 50% of atoms held. In rev-vdW-DF2's tests of this slab with Cl, CO and an adatom, a finer k-mesh than the energies' moved an energy of adsorption by up to 0.04 eV (2.1%), a wider cell (where the site was the same) by 0.010 eV (0.5%), and more held layers by 0.02 eV (0.8%), where the percentages are of those energies' mean size.", "method": "Plane-wave PAW DFT in our DFT code. rev-vdW-DF2 made the structures and vibrations, from starts that learned potentials proposed, and r²SCAN+rVV10, optB88-vdW and RPBE are single points on those structures. optB88-vdW is close kin to rev-vdW-DF2, so their agreement shows little, and RPBE has no dispersion, so it binds large fragments too weakly. A star marks what is adsorbed. Each fragment is alone in its cell on a clean face, where a film that grows is crowded and rough. Energies are electronic, with no zero-point energy unless they say so. The slab is W64, with its lowest 32 atoms held, in a cell of 1.14 nm² by 22.5 Å, with a dipole correction. Its k-mesh is 3×3 for structures and 3×3 for energies, which are extrapolated from a Gaussian smearing of 0.2 eV. Each energy had a search for lower electronic states. rev-vdW-DF2's also tested for a magnet, and the other methods have spin only where it found one. Wavenumbers are with the slab held still, so by the reduced mass the stretch of a bond to one of its atoms is too low, by up to about half where that atom is much the lighter. Reactants and products are each at their lowest found, and apart, from runs that aren't among those timed here. For a metal complex that any cycle doses, a whole silane, H2, O2, O3 and N2O, that is only among the forms in which it lands from the gas. Atoms count as bonded within 1.22 times the sum of their covalent radii plus 0.1 Å, and hollows of different stacking aren't told apart.", "search": "The learned potential PET-MAD began 36 scans and 80 guesses with the bonds half made, and refined the lowest. Another learned potential climbed from 32 copies of the lowest tops. DFT tried 2 of the lowest paths, and a lower one may exist. Moves between sites and conformers are taken to be faster than the step. One calculator jumped between all these structures, which is the likely cause of any warning on its trajectory's energy.", "known_errors": ["Against 15 barriers of small molecules on Ru, Rh, Ir and NiAl, derived from measurements (three are those of functionals that match molecular beams, one of them RPBE), the mean absolute error was 0.41 eV (46% of the mean size) in rev-vdW-DF2, 0.50 (55%) in r²SCAN+rVV10, 0.35 (39%) in optB88-vdW and 0.16 (18%) in RPBE. On average rev-vdW-DF2 put the 7 from the gas 0.56 eV (77%) too low, the 5 splittings on the surface 0.29 eV (31%) too low and the 3 recombinations 0.28 eV (22%) too high. In rev-vdW-DF2, 29 differences between them of over 0.2 eV (0.87 on average) were 58% off, and 86% had the right sign. So rev-vdW-DF2 missed our pass mark (0.2 eV and 25%, with differences under 50% off and 85% right in sign). RPBE met it. Trends between faces are barely tested. No measured case had a halogen, a precursor or a large ligand, or was on Mo or a silicide.", "A random 162 steps were searched again on PET-MAD alone, about three times as hard and from another seed. In rev-vdW-DF2 its top was over 0.1 eV lower (about 14% of a typical barrier) in 24, and that much higher in 11. Only 10 of the lower ones were converged saddles that lead to the products, and those were at most 0.5 eV lower.", "As a test of the program alone, VASP made r²SCAN+rVV10 single points on the same structures for 1099 steps of smaller fragments without spin. Its barriers differed from our DFT code's by a mean 0.004 eV (0.6% of their mean size), and by at most 0.03."], "outcome": "On the lowest proposed path DFT couldn't converge this step's saddle, so the barrier is only an estimate, which may be too high or too low. The top is no stationary point: DFT relaxed it with its reacting coordinates held where PET-MAD's path was highest, and with springs on any other bond within the adsorbate that was about to part. ", "reaction_energy_eV": {"rev-vdW-DF2": 1.26, "r²SCAN+rVV10": 1.4, "optB88-vdW": 1.29, "RPBE": 1.08, "range": "0.32 eV, 25% of their mean size (0.14 eV without RPBE)", "signs": "agree"}, "in_rev-vdW-DF2": {"apart": {"SiH4*": "Si to 3 W; H to 1 W (×3)", "F*": "F to 2 W", "HF*": "F to 1 W", "SiH3*": "Si to 3 W; H to 1 W (×2)"}, "at_the_top": {"bonds_to_the_slab_Å": {"Si1–W(s)": [2.52, 2.53, 2.59], "H3–W(s)": [1.83], "H5–W(s)": [1.83], "F6–W(s)": [2.43]}, "own_bonds_Å": {"Si1–H2": 1.49, "Si1–H3": 1.76, "Si1–H5": 1.76, "H4–F6": 0.94}, "bader_charge_e": -0.67, "bader_charges_e": {"Si1": 1.06, "H2": -0.61, "H3": -0.51, "H4": 0.66, "H5": -0.51, "F6": -0.76}, "work_function_eV": {"clean": 5.02, "with_it": 4.81}, "d_band_centre_of_the_bonded_atoms_when_clean_eV": 0.0, "largest_move_of_a_slab_atom_Å": 0.06, "wavenumbers_cm-1": "625i 342i 71 105 143 201 231 329 350 388 473 642 930 963 1597 1603 2144 3653", "structure_Å": "Si1 0.00 0.00 1.93; H2 0.04 -0.04 3.42; H3 -0.35 -1.72 1.87; H4 -2.27 2.45 2.27; H5 1.50 0.91 1.88; F6 -2.23 3.36 2.47; W(s) 1.36 1.02 0.06; W(s) -0.50 -1.62 0.05; W(s) -1.45 1.01 0.04; W(s) -2.32 3.61 0.05"}}, "run_times": ["a search for a fragment's poses with the learned potential PET-MAD (69 atoms): 227 s on 16 vCPUs (AMD EPYC).", "a search for a step's saddles with the learned potential PET-MAD (70 atoms): 2,098 s on 16 vCPUs (Intel Xeon).", "rev-vdW-DF2 search for a saddle and its ends in our DFT code, with the learned potential PET-MAD choosing the steps (70 atoms): 5,567 s on 16 vCPUs (AMD EPYC).", "rev-vdW-DF2 relaxation of a slab in our DFT code (64 atoms): 78 s on 16 vCPUs (Intel Xeon).", "rev-vdW-DF2 single point on a slab in our DFT code, with a search for lower electronic states, 3 runs (64 to 70 atoms): 35 to 529 s each on 16 vCPUs (AMD EPYC, Intel Xeon).", "r²SCAN+rVV10 single point on a slab in our DFT code, with a search for lower electronic states, 2 runs (64 to 70 atoms): 196 to 244 s each on 16 vCPUs (Intel Xeon).", "optB88-vdW single point on a slab in our DFT code, with a search for lower electronic states, 2 runs (64 to 70 atoms): 56 to 75 s each on 16 vCPUs (AMD EPYC).", "RPBE single point on a slab in our DFT code, with a search for lower electronic states, 2 runs (64 to 70 atoms): 35 to 36 s each on 16 vCPUs (AMD EPYC).", "searches for saddles and their ends with a learned potential, and not DFT (70 atoms): 20 s on one shared H100.", "rev-vdW-DF2 force constants of an adsorbate by finite differences in our DFT code (70 atoms): 2,470 s on 16 vCPUs (Intel Xeon)."]}